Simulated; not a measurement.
{"formula": "Ba2ZnMoN4", "space_group": "Pmmn", "property": "shifts of the vibrations at Γ with pressure", "method": {"name": "harmonic modes at Γ, from force constants by perturbation theory in r²SCAN, in cells with 2% less and more volume, with the shape and atoms relaxed", "program": "The DFT code, with our own scripts for the modes and their slopes", "known_error": "In our tests on 14 insulators without moments, half of 62 measured slopes, all under 10 cm⁻¹ per GPa, were met within 0.4, and nine in ten within 1.1."}, "notes": ["A Grüneisen parameter is −d ln ν/d ln V, and a slope is that times the frequency over the bulk modulus, both at zero pressure and 0 K.", "In our tests, two codes' Grüneisen parameters differed by up to 0.15 for lines above 170 cm⁻¹, and mostly by up to 0.4 for those from 90 to 150, and none under 90 was compared. For a line near 90 cm⁻¹ that pressure softens fast, they were −5.9 and −4.4.", "Polar modes are taken at their transverse frequencies.", "Wavevectors q are in the reciprocal axes of the conventional cell.", "The remaining notes are on the crystal's structure and ground state.", "The gap in r²SCAN is typically 20 to 30% too narrow, by our tests."], "caution": "Some of these results are doubtful; see the notes after them.", "structure": {"origin_choice": 2, "cell": {"a": 6, "b": 7.089, "c": 6.535}, "sites": [["Ba", "4e", 0.25, 0.5018, 0.2431], ["Zn", "2a", 0.25, 0.25, 0.6925], ["Mo", "2b", 0.25, 0.75, 0.6832], ["N", "4e", 0.25, 0.5206, 0.8311], ["N", "4f", 0.5054, 0.25, 0.4866]], "relaxed_in": "r²SCAN", "starting_structure": "a calculated one from the Alexandria database"}, "values": {"highest_mode_slope_cm-1_per_GPa": 5.3, "highest_mode_gruneisen_parameter": 0.53, "least_gruneisen_parameter_of_modes_from_50_cm-1": -0.12, "modes": [{"frequency_cm-1": 78, "symmetry": "Au", "allowed_in": "neither Raman nor infrared", "gruneisen_parameter": 3.5, "slope_cm-1_per_GPa": 3.0, "kinetic_energy_and_motion": "Ba 99%"}, {"frequency_cm-1": 81, "symmetry": "B3g", "allowed_in": "Raman", "gruneisen_parameter": 1.4, "slope_cm-1_per_GPa": 1.3, "kinetic_energy_and_motion": "Ba 94%"}, {"frequency_cm-1": 87, "symmetry": "B2u", "allowed_in": "infrared", "gruneisen_parameter": 2.2, "slope_cm-1_per_GPa": 2.1, "kinetic_energy_and_motion": "Ba 96%"}, {"frequency_cm-1": 87, "symmetry": "B1g", "allowed_in": "Raman", "gruneisen_parameter": 3.2, "slope_cm-1_per_GPa": 3.0, "kinetic_energy_and_motion": "Ba 97%"}, {"frequency_cm-1": 87, "symmetry": "B2g", "allowed_in": "Raman", "gruneisen_parameter": 2.3, "slope_cm-1_per_GPa": 2.2, "kinetic_energy_and_motion": "Ba 93%"}, {"frequency_cm-1": 107, "symmetry": "B3g", "allowed_in": "Raman", "gruneisen_parameter": 1.9, "slope_cm-1_per_GPa": 2.2, "kinetic_energy_and_motion": "Ba 94%"}, {"frequency_cm-1": 109, "symmetry": "Ag", "allowed_in": "Raman", "gruneisen_parameter": 1.4, "slope_cm-1_per_GPa": 1.7, "kinetic_energy_and_motion": "Ba 87%"}, {"frequency_cm-1": 119, "symmetry": "B3g", "allowed_in": "Raman", "gruneisen_parameter": 1.9, "slope_cm-1_per_GPa": 2.5, "kinetic_energy_and_motion": "Zn 78%"}, {"frequency_cm-1": 121, "symmetry": "B3u", "allowed_in": "infrared", "gruneisen_parameter": 2.3, "slope_cm-1_per_GPa": 3.0, "kinetic_energy_and_motion": "Ba 36%, N 34%, Mo 15%"}, {"frequency_cm-1": 122, "symmetry": "B2u", "allowed_in": "infrared", "gruneisen_parameter": 1.9, "slope_cm-1_per_GPa": 2.5, "kinetic_energy_and_motion": "Zn 48%, Ba 39%"}, {"frequency_cm-1": 125, "symmetry": "Ag", "allowed_in": "Raman", "gruneisen_parameter": 0.8, "slope_cm-1_per_GPa": 1.2, "kinetic_energy_and_motion": "Ba 58%, Zn 29%"}, {"frequency_cm-1": 147, "symmetry": "B1u", "allowed_in": "infrared", "gruneisen_parameter": 1.5, "slope_cm-1_per_GPa": 2.4, "kinetic_energy_and_motion": "Ba 94%"}, {"frequency_cm-1": 151, "symmetry": "B2g", "allowed_in": "Raman", "gruneisen_parameter": 1.6, "slope_cm-1_per_GPa": 2.6, "kinetic_energy_and_motion": "Zn 46%, Mo 30%, N 24%"}, {"frequency_cm-1": 159, "symmetry": "B1u", "allowed_in": "infrared", "gruneisen_parameter": 1.7, "slope_cm-1_per_GPa": 2.9, "kinetic_energy_and_motion": "Ba 42%, Zn 40%"}, {"frequency_cm-1": 161, "symmetry": "Ag", "allowed_in": "Raman", "gruneisen_parameter": 1.1, "slope_cm-1_per_GPa": 2.0, "kinetic_energy_and_motion": "Zn 53%, Ba 41%"}, {"frequency_cm-1": 168, "symmetry": "B2u", "allowed_in": "infrared", "gruneisen_parameter": 4.8, "slope_cm-1_per_GPa": 8.8, "kinetic_energy_and_motion": "Zn 37%, Mo 35%, N 20%"}, {"frequency_cm-1": 178, "symmetry": "B3g", "allowed_in": "Raman", "gruneisen_parameter": 3.3, "slope_cm-1_per_GPa": 6.5, "kinetic_energy_and_motion": "Mo 56%, N 20%, Zn 17%"}, {"frequency_cm-1": 181, "symmetry": "B3u", "allowed_in": "infrared", "gruneisen_parameter": 3.05, "slope_cm-1_per_GPa": 6.1, "kinetic_energy_and_motion": "N 86%"}, {"frequency_cm-1": 200, "symmetry": "B2g", "allowed_in": "Raman", "gruneisen_parameter": 1.11, "slope_cm-1_per_GPa": 2.5, "kinetic_energy_and_motion": "Zn 43%, N 31%, Mo 23%"}, {"frequency_cm-1": 211, "symmetry": "B3u", "allowed_in": "infrared", "gruneisen_parameter": 0.54, "slope_cm-1_per_GPa": 1.3, "kinetic_energy_and_motion": "Zn 68%, N 16%, Mo 16%"}, {"frequency_cm-1": 211, "symmetry": "B1u", "allowed_in": "infrared", "gruneisen_parameter": 1.24, "slope_cm-1_per_GPa": 2.9, "kinetic_energy_and_motion": "Zn 40%, Mo 39%"}, {"frequency_cm-1": 216, "symmetry": "Ag", "allowed_in": "Raman", "gruneisen_parameter": 1.57, "slope_cm-1_per_GPa": 3.7, "kinetic_energy_and_motion": "Mo 49%, N 20%, Zn 16%"}, {"frequency_cm-1": 221, "symmetry": "Au", "allowed_in": "neither Raman nor infrared", "gruneisen_parameter": 0.45, "slope_cm-1_per_GPa": 1.1, "kinetic_energy_and_motion": "N 99%"}, {"frequency_cm-1": 233, "symmetry": "B1g", "allowed_in": "Raman", "gruneisen_parameter": 0.7, "slope_cm-1_per_GPa": 1.8, "kinetic_energy_and_motion": "N 97%"}, {"frequency_cm-1": 244, "symmetry": "B2g", "allowed_in": "Raman", "gruneisen_parameter": 1.45, "slope_cm-1_per_GPa": 3.9, "kinetic_energy_and_motion": "N 90%"}, {"frequency_cm-1": 290, "symmetry": "B3g", "allowed_in": "Raman", "gruneisen_parameter": 3.13, "slope_cm-1_per_GPa": 10.0, "kinetic_energy_and_motion": "N 95%"}, {"frequency_cm-1": 305, "symmetry": "B2u", "allowed_in": "infrared", "gruneisen_parameter": 2.23, "slope_cm-1_per_GPa": 7.5, "kinetic_energy_and_motion": "N 97%"}, {"frequency_cm-1": 333, "symmetry": "Au", "allowed_in": "neither Raman nor infrared", "gruneisen_parameter": 0.33, "slope_cm-1_per_GPa": 1.2, "kinetic_energy_and_motion": "N 100%"}, {"frequency_cm-1": 339, "symmetry": "B3u", "allowed_in": "infrared", "gruneisen_parameter": -0.09, "slope_cm-1_per_GPa": -0.3, "kinetic_energy_and_motion": "N 65%, Mo 34%"}, {"frequency_cm-1": 348, "symmetry": "B2g", "allowed_in": "Raman", "gruneisen_parameter": -0.12, "slope_cm-1_per_GPa": -0.4, "kinetic_energy_and_motion": "N 69%, Mo 25%"}, {"frequency_cm-1": 382, "symmetry": "B1g", "allowed_in": "Raman", "gruneisen_parameter": 0.4, "slope_cm-1_per_GPa": 1.7, "kinetic_energy_and_motion": "N 100%"}, {"frequency_cm-1": 382, "symmetry": "B2u", "allowed_in": "infrared", "gruneisen_parameter": 0.91, "slope_cm-1_per_GPa": 3.9, "kinetic_energy_and_motion": "N 89%"}, {"frequency_cm-1": 388, "symmetry": "Ag", "allowed_in": "Raman", "gruneisen_parameter": 1.7, "slope_cm-1_per_GPa": 7.3, "kinetic_energy_and_motion": "N 97%"}, {"frequency_cm-1": 413, "symmetry": "B1u", "allowed_in": "infrared", "gruneisen_parameter": 1.33, "slope_cm-1_per_GPa": 6.0, "kinetic_energy_and_motion": "N 83%, Mo 17%"}, {"frequency_cm-1": 422, "symmetry": "Ag", "allowed_in": "Raman", "gruneisen_parameter": 1.18, "slope_cm-1_per_GPa": 5.5, "kinetic_energy_and_motion": "N 91%"}, {"frequency_cm-1": 424, "symmetry": "B3g", "allowed_in": "Raman", "gruneisen_parameter": 0.74, "slope_cm-1_per_GPa": 3.4, "kinetic_energy_and_motion": "N 96%"}, {"frequency_cm-1": 453, "symmetry": "B1u", "allowed_in": "infrared", "gruneisen_parameter": 1.14, "slope_cm-1_per_GPa": 5.7, "kinetic_energy_and_motion": "N 99%"}, {"frequency_cm-1": 622, "symmetry": "B2u", "allowed_in": "infrared", "gruneisen_parameter": 0.95, "slope_cm-1_per_GPa": 6.5, "kinetic_energy_and_motion": "N 77%, Mo 23%; stretches Mo–N"}, {"frequency_cm-1": 663, "symmetry": "B3g", "allowed_in": "Raman", "gruneisen_parameter": 0.81, "slope_cm-1_per_GPa": 5.9, "kinetic_energy_and_motion": "N 78%, Mo 21%; stretches Mo–N"}, {"frequency_cm-1": 705, "symmetry": "Ag", "allowed_in": "Raman", "gruneisen_parameter": 0.78, "slope_cm-1_per_GPa": 6.1, "kinetic_energy_and_motion": "N 86%; stretches Mo–N"}, {"frequency_cm-1": 745, "symmetry": "B1u", "allowed_in": "infrared", "gruneisen_parameter": 0.74, "slope_cm-1_per_GPa": 6.0, "kinetic_energy_and_motion": "N 90%; stretches Mo–N"}, {"frequency_cm-1": 748, "symmetry": "B2g", "allowed_in": "Raman", "gruneisen_parameter": 0.74, "slope_cm-1_per_GPa": 6.1, "kinetic_energy_and_motion": "N 86%; stretches Mo–N"}, {"frequency_cm-1": 763, "symmetry": "B3u", "allowed_in": "infrared", "gruneisen_parameter": 0.69, "slope_cm-1_per_GPa": 5.8, "kinetic_energy_and_motion": "N 86%; stretches Mo–N"}, {"frequency_cm-1": 900, "symmetry": "Ag", "allowed_in": "Raman", "gruneisen_parameter": 0.55, "slope_cm-1_per_GPa": 5.5, "kinetic_energy_and_motion": "N 98%; stretches Mo–N"}, {"frequency_cm-1": 913, "symmetry": "B1u", "allowed_in": "infrared", "gruneisen_parameter": 0.53, "slope_cm-1_per_GPa": 5.3, "kinetic_energy_and_motion": "N 97%; stretches Mo–N"}], "bulk_modulus_GPa": 91, "percent_change_of_axes_for_1_percent_of_volume": {"a": 0.3, "b": 0.43, "c": 0.28}}, "ground_state": {"method": "r²SCAN", "program": "dft", "energy_above_hull_meV_per_atom": 23, "magnetic_order": "none"}, "notes_on_the_results": {"notes": ["Its harmonic spectrum, by frozen waves, has a mode of 36i cm⁻¹ at q = (0, 0, 1/2), so the crystal may distort at 0 K, and all of this is for the undistorted structure."]}, "run_times": {"this_property": ["r²SCAN relaxation in a fixed cell, 6 runs (16 atoms, 150 k-points): from 9 s (4 steps) to 19 s (6 steps) on 16 vCPUs (AMD EPYC), summing to 81 s.", "r²SCAN DFPT Γ-point phonons with their ground state, 3 runs (16 atoms, 96 k-points): 34 to 61 s each on 16 vCPUs (Intel Xeon), summing to 2.6 min.", "Together these used 63 vCPU-minutes."]}}